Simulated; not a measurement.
{"formula": "NaFeF4", "space_group": "P2_1/c", "property": "band gap", "method": {"name": "HSE06, without phonons or spin–orbit coupling", "program": "dft", "known_error": "In our tests on 44 magnetic insulators of 3d metals, HSE06 missed the measured gap, mostly an edge of absorption, by 0.7 eV on average, and was usually too wide."}, "notes": ["Excitations within a partly filled d shell can absorb light far below this gap.", "Coordinates of k are in the reciprocal axes of the conventional cell.", "The remaining notes are on the crystal's structure and ground state.", "r²SCAN+U can choose the wrong magnetic order, or give one to a crystal that really has none."], "values": {"band_gap_eV": 5.16, "gap_type": "direct", "valence_top_at": "zone-boundary point k = (0.5, 0, 0)", "conduction_bottom_at": "zone-boundary point k = (0.5, 0, 0)", "least_direct_gap_eV": 5.16, "sizes_of_the_largest_moments_within_atomic_spheres_μB": {"Fe": 4.06, "F": 0.13}}, "structure": {"cell": {"a": 7.851, "b": 5.309, "c": 7.512, "beta": 101.17}, "sites": [["Na", "4e", 0.1368, 0.2181, 0.3887], ["Fe", "4e", 0.3276, 0.7411, 0.1993], ["F", "4e", 0.1263, 0.538, 0.1857], ["F", "4e", 0.1872, 0.0217, 0.124], ["F", "4e", 0.3323, 0.6408, 0.9494], ["F", "4e", 0.4595, 0.0625, 0.7949]], "relaxed_in": "r²SCAN+U (U = 2.5 eV on Fe)", "starting_structure": "a measured one from the Crystallography Open Database"}, "ground_state": {"method": "r²SCAN+U", "program": "dft", "energy_above_hull_meV_per_atom": 0, "band_gap_eV": 3.82, "magnetic_order": "antiferromagnetic"}, "notes_on_the_results": {"notes": ["The conduction bands are as low at the zone-boundary point k = (0.5, 0, −0.5), to within 0.01 eV."]}, "run_times": {"this_property": ["HSE06 single point with band energies (24 atoms, 18 k-points, bands at 6 k-points, spin-polarised): 54 s on 16 vCPUs (AMD EPYC)."]}}